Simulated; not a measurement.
{"step": "SiCH3* → CH3* + Si*", "face": "tetragonal MoSi₂(110)", "about": "Part of a network of reactions for the thermal atomic layer deposition of MoSi2 on itself. The slab was cut from the crystal at rev-vdW-DF2's lattice (a = 3.215, c = 7.867 Å), and is 6.8 Å thick, with its lowest 50% of atoms held and Mo and Si outermost. In rev-vdW-DF2 its surface energy is 8% above that of the lowest face that was tried, (112), at chemical potentials midway between those of the film's equilibria with its two neighbouring solids. In rev-vdW-DF2's tests of this slab with Cl, CO and an adatom, a finer k-mesh than the energies' moved an energy of adsorption by up to 0.005 eV (0.2%), a wider cell (where the site was the same) by 0.007 eV (0.3%), and more held layers by 0.04 eV (2.1%), where the percentages are of those energies' mean size. The film is taken to be this form of the crystal, though it may grow in another, or be amorphous.", "method": "Plane-wave PAW DFT in our DFT code. rev-vdW-DF2 made the structures and vibrations, from starts that learned potentials proposed, and r²SCAN+rVV10, optB88-vdW and RPBE are single points on those structures. optB88-vdW is close kin to rev-vdW-DF2, so their agreement shows little, and RPBE has no dispersion, so it binds large fragments too weakly. A star marks what is adsorbed. Each fragment is alone in its cell on a clean face, where a film that grows is crowded and rough. Energies are electronic, with no zero-point energy unless they say so. The slab is Mo28Si56, with its lowest 42 atoms held, in a cell of 1.25 nm² by 25 Å, with a dipole correction. Its k-mesh is 2×2 shifted for structures and 3×3 for energies, which are extrapolated from a Gaussian smearing of 0.2 eV. Each energy had a search for lower electronic states. rev-vdW-DF2's also tested for a magnet, and the other methods have spin only where it found one. Wavenumbers are with the slab held still, so by the reduced mass the stretch of a bond to one of its atoms is too low, by up to about half where that atom is much the lighter. Reactants and products are each at their lowest found, and apart, from runs that aren't among those timed here. Atoms count as bonded within 1.22 times the sum of their covalent radii plus 0.1 Å, and hollows of different stacking aren't told apart.", "search": "The learned potential PET-MAD began 18 scans and 40 guesses with the bonds half made, and refined the lowest, which it also tried at 24 other places. Another learned potential climbed from 32 copies of the lowest tops. DFT tried 2 of the lowest paths, and a lower one may exist. Moves between sites and conformers are taken to be faster than the step. One calculator jumped between all these structures, which is the likely cause of any warning on its trajectory's energy.", "known_errors": ["Against 15 barriers of small molecules on Ru, Rh, Ir and NiAl, derived from measurements (three are those of functionals that match molecular beams, one of them RPBE), the mean absolute error was 0.41 eV (46% of the mean size) in rev-vdW-DF2, 0.50 (55%) in r²SCAN+rVV10, 0.35 (39%) in optB88-vdW and 0.16 (18%) in RPBE. On average rev-vdW-DF2 put the 7 from the gas 0.56 eV (77%) too low, the 5 splittings on the surface 0.29 eV (31%) too low and the 3 recombinations 0.28 eV (22%) too high. In rev-vdW-DF2, 29 differences between them of over 0.2 eV (0.87 on average) were 58% off, and 86% had the right sign. So rev-vdW-DF2 missed our pass mark (0.2 eV and 25%, with differences under 50% off and 85% right in sign). RPBE met it. Trends between faces are barely tested. No measured case had a halogen, a precursor or a large ligand, or was on Mo or a silicide.", "A random 162 steps were searched again on PET-MAD alone, about three times as hard and from another seed. In rev-vdW-DF2 its top was over 0.1 eV lower (about 14% of a typical barrier) in 24, and that much higher in 11. Only 10 of the lower ones were converged saddles that lead to the products, and those were at most 0.5 eV lower.", "As a test of the program alone, VASP made r²SCAN+rVV10 single points on the same structures for 1099 steps of smaller fragments without spin. Its barriers differed from our DFT code's by a mean 0.004 eV (0.6% of their mean size), and by at most 0.03."], "outcome": "The top is a saddle that was converged on DFT's forces, with a negative curvature along its mode. DFT relaxations from its two sides gave the structures before and after it. Those could stop at 0.05 eV/Å, so either may be a shelf and no true minimum.", "top_above_the_reactants_eV": {"rev-vdW-DF2": 1.05, "r²SCAN+rVV10": 1.22, "optB88-vdW": 1.06, "RPBE": 1.28, "range": "0.23 eV, 20% of their mean size (0.17 eV without RPBE)"}, "reaction_energy_eV": {"rev-vdW-DF2": 0.42, "r²SCAN+rVV10": 0.52, "optB88-vdW": 0.42, "RPBE": 0.72, "range": "0.30 eV, 58% of their mean size (0.10 eV without RPBE)", "signs": "agree"}, "rates": {"about": "By transition-state theory, at kT/h over the highest in free energy of the top and the two sides, with no tunnelling, diffusion or count of equivalent paths. Where two fragments meet, a constant is per site, and is to be multiplied by both coverages. The adsorbate's atoms vibrate harmonically on a rigid slab, with imaginary modes and those under 50 cm⁻¹ raised to that, which understates the entropy of what is loosely bound.", "°C": [200, 300, 400], "forward": {"rev-vdW-DF2_zero_point_change_to_the_top_eV": -0.06, "rev-vdW-DF2_prefactor_over_the_top_at_300_°C_per_s": "8.4e+11", "log10_rate_constant_per_s": {"rev-vdW-DF2": [1.3, 3.2, 4.5], "r²SCAN+rVV10": [-0.6, 1.7, 3.2], "optB88-vdW": [1.2, 3.1, 4.5], "RPBE": [-1.1, 1.2, 2.8], "range": [2.4, 2.0, 1.7], "range_without_RPBE": [1.9, 1.5, 1.3]}}, "backward": {"rev-vdW-DF2_zero_point_change_to_the_top_eV": -0.03, "rev-vdW-DF2_prefactor_over_the_top_at_300_°C_per_s": "2.0e+13", "log10_rate_constant_per_s": {"rev-vdW-DF2": [6.9, 8.1, 8.9], "r²SCAN+rVV10": [6.0, 7.4, 8.3], "optB88-vdW": [6.8, 8.0, 8.8], "RPBE": [7.6, 8.6, 9.4], "range": [1.6, 1.2, 1.1], "range_without_RPBE": [0.9, 0.7, 0.6]}}}, "in_rev-vdW-DF2": {"apart": {"SiCH3*": "Si to 2 Mo and 2 Si", "CH3*": "C to 1 Mo and 1 Si; H to 1 Mo", "Si*": "Si to 2 Mo and 2 Si"}, "along_the_path": {"before": {"eV_against_the_top_on_the_structures_mesh": -0.59, "parting_C1–Si5_Å": 1.92, "bonded": "H to 1 Mo; Si to 2 Mo and 2 Si"}, "top": {"eV_against_the_top_on_the_structures_mesh": 0.0, "parting_C1–Si5_Å": 2.33, "bonded": "C to 1 Mo; Si to 2 Mo and 2 Si"}, "after": {"eV_against_the_top_on_the_structures_mesh": -0.27, "parting_C1–Si5_Å": 3.22, "bonded": "C to 1 Mo; Si to 2 Mo and 2 Si"}}, "at_the_top": {"bonds_to_the_slab_Å": {"C1–Mo(s)": [2.4], "Si5–Si(s)": [2.29, 2.31], "Si5–Mo(s)": [2.71, 3.1]}, "own_bonds_Å": {"C1–H2": 1.1, "C1–H3": 1.11, "C1–H4": 1.1, "C1–Si5": 2.33}, "bader_charge_e": -0.12, "bader_charges_e": {"C1": -0.44, "H2": 0.01, "H3": 0.01, "H4": 0.01, "Si5": 0.3}, "work_function_eV": {"clean": 4.45, "with_it": 4.51}, "d_band_centre_of_the_bonded_atoms_when_clean_eV": -0.11, "largest_move_of_a_slab_atom_Å": 0.22, "wavenumbers_cm-1": "315i 96 135 185 286 313 334 465 689 1143 1370 1383 2888 2942 3001", "structure_Å": "C1 0.00 0.00 2.41; H2 0.43 -0.81 3.02; H3 -1.08 -0.22 2.32; H4 0.05 0.95 2.98; Si5 2.15 0.64 1.77; Mo(s) 0.22 -0.10 0.02; Si(s) 1.91 2.13 0.05; Si(s) 2.87 -0.73 0.06; Mo(s) 4.50 1.44 -0.08"}}, "run_times": ["a search for a fragment's poses with the learned potential PET-MAD (89 atoms): 155 s on 16 vCPUs (AMD EPYC).", "a search for a step's saddles with the learned potential PET-MAD (89 atoms): 1,534 s on 16 vCPUs (Intel Xeon).", "rev-vdW-DF2 search for a saddle and its ends in our DFT code, with the learned potential PET-MAD choosing the steps (89 atoms): 602 s on 16 vCPUs (AMD EPYC).", "rev-vdW-DF2 relaxation of a slab in our DFT code (84 atoms): 23 s on 16 vCPUs (AMD EPYC).", "rev-vdW-DF2 single point on a slab in our DFT code, with a search for lower electronic states, 3 runs (84 to 89 atoms): 23 to 450 s each on 16 vCPUs (AMD EPYC, Intel Xeon).", "r²SCAN+rVV10 single point on a slab in our DFT code, with a search for lower electronic states, 2 runs (84 to 89 atoms): 89 to 170 s each on 16 vCPUs (AMD EPYC).", "optB88-vdW single point on a slab in our DFT code, with a search for lower electronic states, 2 runs (84 to 89 atoms): 34 to 148 s each on 16 vCPUs (AMD EPYC).", "RPBE single point on a slab in our DFT code, with a search for lower electronic states, 2 runs (84 to 89 atoms): 37 to 70 s each on 16 vCPUs (AMD EPYC, Intel Xeon).", "searches for saddles and their ends with a learned potential, and not DFT (89 atoms): 21 s on one shared H100.", "rev-vdW-DF2 force constants of an adsorbate by finite differences in our DFT code (89 atoms): 595 s on 16 vCPUs (AMD EPYC)."]}